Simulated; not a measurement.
{"material": "amorphous SiO₂/largely crystalline HfO₂ with an oxide layer of 50% Eu and 50% Lu, at 10.9×10¹⁴ cations/cm²", "family": "thinner and thicker dipole layers between amorphous silica and largely crystalline hafnia", "design": {"dopant": "Eu", "codopant": "Lu", "share": 50, "cations": 12}, "added_cations_1e14_per_cm2": {"Eu": 5.44, "Lu": 5.44}, "method": "Learned potentials made this structure. NEP89 quenched the two films, and PET-MAD relaxed them, and then, with every mass set to 25 u, melted the middle of the stack at 5000 K, held it at 3200 K for 4.5 ps, cooled it to 1400 K in 9 ps and then to 100 K, and relaxed it. r²SCAN in VASP at 420 eV (PAW, Γ point, dipole correction) then relaxed it for up to 12 steps, towards 0.12 eV/Å. Atoms tagged 0 stayed where the potentials put them, and those tagged 2 moved as one body. A threshold shift is the vacuum step of a blank, which is the same stack with a layer of HfO₂, less this stack's. The learned potential is poor for open 4f shells, so it melted Y in place of Eu, and only the DFT relaxation tells the two apart. There Eu is trivalent, with its 4f electrons held in the core, so their levels are left out of the gap. Our DFT code has no PAW file of Eu, Gd or Yb with 4f in the core, so VASP calculated these cells. The undoped ones are our DFT code's. The blank's layer has as many cations as this one. What HSE06 adds to the blank is taken from a blank with eight. No cell was tested for whether bonds still join the silica to the hafnia.", "check_against_measurements": "At this dose the method failed its check. With La, Al and Y, mean shifts from the blank were 0.37 V off, where predicting no shift gives 0.29, though the three came out in the measured order. From the stack with no layer, which wasn't the check's zero, they were 0.20 V off. The measured values were interpolated or scaled from other doses, and the other elements and quantities are unchecked at this one. No measured shift was compared for Eu. No measured shift was compared for Lu.", "limits": "There is no silicon channel, gate metal or fixed charge, and the layer was put at the interface by hand. The potentials have no explicit long-range electrostatics. PET-MAD's energies favour large dipoles more than r²SCAN's do, so it probably exaggerates differences between layers. The slab's free faces can set its gap. The melt's height is fixed by an assumed volume for each oxide, which the added thickness mostly repeats.", "note": "This is one small glass. Its step scatters from glass to glass by 0.6 to 1.2 V, depending on the layer, so only the mean of many is a prediction. A state's shares are of its weight inside VASP's PAW spheres, and another division would give other shares.", "zero_of_the_shifts": "The blank only adds HfO₂ to HfO₂, which should shift nothing, yet its vacuum step lies 0.41 ± 0.05 V from that of the stack with no layer, for an unknown cause. So the zero of these shifts is unsure by about that much, and those from the blank were mostly more negative than the measured ones.", "threshold_shift_of_all_cells_V": {"mean": -0.545, "standard_error": 0.083, "cells": 128, "mean_from_the_stack_with_no_layer": -0.135}, "r2SCAN": {"vacuum_step_hafnia_less_silica_eV": -2.065, "slab_gap_eV": 4.267, "highest_filled_state_shares": {"Si": 0.01, "O": 0.96, "Hf": 0.01, "Lu": 0.01, "Eu": 0.01}, "lowest_empty_state_shares": {"Si": 0.0, "O": 0.15, "Hf": 0.85, "Lu": 0.0, "Eu": 0.0}, "threshold_shift_V": 0.129, "largest_force_left_eV_per_angstrom": 0.337, "dopants": {"Eu": {"effective_coordination_number": 5.48, "oxygen_bond_angstrom": 2.289, "share_of_its_oxygens_on_Si": 0.57, "share_of_its_oxygens_on_Hf": 0.43}, "Lu": {"effective_coordination_number": 5.58, "oxygen_bond_angstrom": 2.211, "share_of_its_oxygens_on_Si": 0.43, "share_of_its_oxygens_on_Hf": 0.61}}, "Si_O_Si_bridges": 38, "oxygens_on_one_Si": 20, "O_O_bonds": 0}, "structure_from_the_learned_potentials": {"cell_angstrom": [10.5, 10.5, 31.0], "elements": "Si O Si Si Si O O Si O O Si O O O O O Si O Si O O O O Si O Si Si O O O O Si O O O Si Si Si O O O Si Si Si Si O Si O O O O O O Si O O Si O O O O O O O O O Si O O Si O O Hf Hf O O O O Hf O Hf O O O O O O O Hf O O O O Hf Hf O O O Hf Hf O O Hf Hf O O O Hf O O O O O O O Hf Hf O Hf O O O O O O O O Hf O Hf O Hf Hf O O Hf O Hf O Hf O Hf Hf O O Lu Lu O O O O O Lu O Eu Lu O O O Lu O Lu Eu Eu O O Eu O O O Eu O Eu O", "tags": "000101000001100001110101011000110100001110110110101011000011010011101011212221211122111211212222122122212211221122212211112211121211211221221111111111111111111111111111111111", "positions_angstrom": [[4.517, 4.554, 6.431], [3.075, 4.313, 7.124], [4.161, 9.939, 6.448], [8.39, 0.346, 13.089], [8.043, 7.101, 6.514], [4.215, 0.39, 10.492], [4.951, 3.144, 5.775], [3.866, 0.668, 8.929], [1.1, 3.578, 8.791], [8.564, 9.489, 8.88], [5.426, 1.963, 6.792], [7.829, 1.804, 12.738], [7.843, 3.213, 15.04], [9.339, 2.092, 8.519], [1.422, 2.11, 6.684], [8.844, 5.83, 5.917], [1.598, 0.598, 7.264], [2.853, 0.65, 17.318], [4.056, 9.566, 11.461], [6.692, 7.178, 12.185], [9.036, 8.365, 6.576], [4.307, 6.073, 12.214], [6.899, 2.22, 7.357], [8.349, 7.121, 16.002], [2.257, 0.732, 8.743], [5.41, 6.864, 11.261], [9.16, 9.293, 10.414], [7.51, 6.721, 8.011], [4.508, 1.939, 8.145], [8.569, 0.456, 6.622], [2.517, 9.036, 11.454], [4.148, 5.899, 13.821], [5.689, 4.797, 7.538], [1.754, 1.779, 14.981], [2.621, 10.382, 6.229], [6.006, 6.187, 8.31], [9.541, 4.578, 6.633], [8.461, 1.982, 7.138], [1.812, 9.328, 15.858], [5.751, 6.043, 9.903], [2.888, 6.779, 14.434], [9.264, 9.726, 7.412], [0.745, 1.466, 13.767], [1.09, 9.549, 11.975], [1.624, 3.633, 7.238], [5.985, 3.655, 13.407], [7.506, 3.232, 13.443], [5.227, 0.574, 5.977], [7.643, 10.066, 14.293], [0.638, 4.596, 6.374], [0.306, 2.826, 13.047], [5.017, 7.252, 7.589], [4.849, 8.317, 10.807], [2.102, 9.71, 17.432], [9.304, 4.631, 8.266], [4.519, 5.859, 5.44], [5.155, 7.275, 5.963], [0.322, 10.137, 7.457], [4.375, 6.374, 17.224], [4.564, 9.841, 12.993], [6.736, 7.377, 5.579], [7.057, 7.964, 16.546], [4.384, 8.617, 5.542], [4.37, 9.854, 8.088], [9.827, 0.604, 13.968], [9.875, 3.551, 10.724], [10.106, 4.034, 12.253], [8.979, 3.137, 6.116], [9.197, 7.729, 10.599], [10.008, 3.449, 9.151], [1.59, 0.402, 12.848], [5.343, 4.996, 19.799], [3.601, 2.89, 24.04], [1.785, 6.508, 21.391], [8.844, 1.479, 23.554], [3.603, 1.518, 25.514], [1.853, 4.008, 23.738], [9.676, 8.028, 16.423], [0.102, 2.893, 24.035], [8.986, 2.563, 19.728], [5.338, 6.291, 21.341], [5.497, 6.326, 14.612], [5.349, 1.479, 23.554], [3.598, 6.778, 25.485], [7.185, 7.845, 21.741], [10.44, 7.913, 21.865], [3.256, 8.763, 18.136], [1.856, 9.264, 23.726], [2.958, 5.455, 16.324], [4.767, 9.204, 15.683], [7.101, 4.338, 25.558], [3.718, 7.869, 21.861], [3.598, 4.336, 25.56], [0.104, 8.148, 24.006], [5.349, 5.486, 25.124], [8.85, 4.005, 23.743], [4.984, 1.829, 15.867], [3.607, 9.574, 25.544], [8.854, 0.223, 25.132], [7.014, 8.964, 20.017], [5.349, 4.006, 23.748], [0.103, 4.338, 25.553], [7.104, 8.144, 24.01], [0.072, 3.959, 20.061], [0.1, 6.778, 25.478], [5.347, 6.733, 23.532], [1.511, 5.438, 19.583], [8.82, 6.44, 21.381], [5.358, 9.262, 23.729], [1.853, 6.738, 23.528], [3.484, 2.705, 21.865], [3.465, 5.401, 21.421], [7.098, 1.52, 25.515], [0.105, 9.575, 25.544], [0.103, 1.519, 25.505], [10.488, 9.13, 20.174], [3.605, 8.145, 24.008], [7.098, 6.778, 25.486], [8.958, 1.435, 21.378], [5.592, 9.829, 21.033], [3.159, 0.244, 20.736], [0.716, 9.712, 18.312], [8.845, 6.734, 23.529], [7.108, 9.575, 25.549], [0.069, 5.35, 21.654], [8.549, 5.683, 16.708], [8.993, 7.774, 19.629], [1.853, 5.486, 25.117], [7.648, 0.955, 17.227], [7.098, 2.892, 24.041], [7.16, 2.396, 21.728], [5.157, 8.198, 17.303], [8.851, 5.486, 25.119], [1.814, 8.17, 20.195], [7.133, 5.29, 21.607], [5.356, 0.224, 25.133], [1.857, 1.481, 23.552], [5.794, 1.413, 17.647], [8.853, 9.263, 23.727], [1.856, 0.224, 25.13], [5.846, 9.848, 18.421], [1.848, 1.551, 21.422], [3.79, 8.962, 20.191], [5.385, 7.612, 19.649], [0.05, 3.997, 17.922], [10.198, 6.182, 17.99], [1.01, 7.665, 14.836], [8.303, 7.215, 14.403], [10.173, 1.514, 16.648], [8.917, 5.181, 19.667], [0.344, 8.503, 12.979], [6.608, 3.362, 17.6], [3.503, 4.02, 19.655], [0.144, 9.958, 10.714], [8.718, 3.079, 17.037], [7.059, 3.844, 19.907], [0.276, 0.226, 21.332], [3.748, 4.498, 14.653], [8.526, 4.31, 12.725], [1.508, 2.326, 17.26], [5.179, 2.264, 19.429], [5.72, 3.872, 15.484], [5.168, 1.355, 21.378], [9.066, 10.295, 16.169], [8.329, 9.999, 11.698], [1.666, 2.589, 19.677], [8.914, 6.723, 12.367], [8.498, 10.28, 20.325], [3.058, 3.846, 17.465], [0.078, 2.716, 21.857], [3.576, 0.371, 14.875], [1.164, 6.229, 16.458], [6.198, 8.377, 14.077], [0.228, 5.465, 12.507]]}, "structure_after_r2SCAN": {"cell_angstrom": [10.5, 10.5, 31.0], "elements": "Si O Si Si Si O O Si O O Si O O O O O Si O Si O O O O Si O Si Si O O O O Si O O O Si Si Si O O O Si Si Si Si O Si O O O O O O Si O O Si O O O O O O O O O Si O O Si O O Hf Hf O O O O Hf O Hf O O O O O O O Hf O O O O Hf Hf O O O Hf Hf O O Hf Hf O O O Hf O O O O O O O Hf Hf O Hf O O O O O O O O Hf O Hf O Hf Hf O O Hf O Hf O Hf O Hf Hf O O Lu Lu O O O O O Lu O Eu Lu O O O Lu O Lu Eu Eu O O Eu O O O Eu O Eu O", "tags": "000101000001100001110101011000110100001110110110101011000011010011101011212221211122111211212222122122212211221122212211112211121211211221221111111111111111111111111111111111", "positions_angstrom": [[4.517, 4.554, 6.431], [3.075, 4.313, 7.124], [4.161, 9.939, 6.448], [8.099, 0.086, 12.933], [8.043, 7.101, 6.514], [4.197, 0.33, 10.484], [4.951, 3.144, 5.775], [3.866, 0.668, 8.929], [1.1, 3.578, 8.791], [8.564, 9.489, 8.88], [5.426, 1.963, 6.792], [7.61, 1.519, 12.382], [7.453, 2.825, 14.707], [9.339, 2.092, 8.519], [1.422, 2.11, 6.684], [8.844, 5.83, 5.917], [1.598, 0.598, 7.264], [2.307, 0.197, 17.08], [3.913, 9.444, 11.326], [6.393, 7.032, 12.132], [9.036, 8.365, 6.576], [4.015, 5.904, 12.019], [6.899, 2.22, 7.357], [7.912, 6.732, 15.917], [2.257, 0.732, 8.743], [5.152, 6.724, 11.154], [9.096, 9.118, 10.356], [7.51, 6.721, 8.011], [4.508, 1.939, 8.145], [8.569, 0.456, 6.622], [2.354, 8.999, 11.241], [3.836, 5.577, 13.616], [5.689, 4.797, 7.538], [1.345, 1.612, 14.934], [2.621, 10.382, 6.229], [6.006, 6.187, 8.31], [9.541, 4.578, 6.633], [8.461, 1.982, 7.138], [1.143, 8.866, 15.641], [5.702, 5.93, 9.866], [2.555, 6.422, 14.221], [9.264, 9.726, 7.412], [0.411, 1.255, 13.685], [0.95, 9.412, 11.886], [1.624, 3.633, 7.238], [5.656, 3.307, 13.039], [7.186, 2.922, 13.101], [5.227, 0.574, 5.977], [7.288, 9.892, 14.14], [0.638, 4.596, 6.374], [-0.011, 2.613, 12.954], [5.017, 7.252, 7.589], [4.646, 8.172, 10.64], [1.511, 9.275, 17.18], [9.304, 4.631, 8.266], [4.519, 5.859, 5.44], [5.155, 7.275, 5.963], [0.322, 10.137, 7.457], [3.859, 5.934, 16.923], [4.337, 9.594, 12.887], [6.736, 7.377, 5.579], [6.514, 7.481, 16.36], [4.384, 8.617, 5.542], [4.37, 9.854, 8.088], [9.536, 0.338, 13.768], [9.902, 3.737, 10.711], [9.863, 3.93, 12.314], [8.979, 3.137, 6.116], [9.245, 7.544, 10.426], [10.008, 3.449, 9.151], [1.397, 0.226, 12.841], [4.683, 4.576, 19.539], [2.911, 2.441, 23.731], [1.13, 6.08, 21.115], [8.154, 1.03, 23.246], [2.913, 1.068, 25.205], [1.164, 3.559, 23.429], [9.151, 7.553, 16.625], [-0.588, 2.444, 23.726], [8.343, 2.174, 19.452], [4.694, 5.865, 21.046], [5.208, 5.9, 14.407], [4.66, 1.03, 23.245], [2.909, 6.328, 25.176], [6.474, 7.403, 21.492], [9.777, 7.501, 21.582], [2.654, 8.302, 17.883], [1.166, 8.815, 23.417], [2.506, 4.943, 16.043], [4.235, 8.799, 15.539], [6.412, 3.889, 25.25], [2.988, 7.429, 21.579], [2.908, 3.886, 25.251], [-0.585, 7.699, 23.697], [4.66, 5.037, 24.815], [8.16, 3.556, 23.434], [4.555, 1.468, 15.586], [2.917, 9.125, 25.235], [8.164, -0.226, 24.823], [6.356, 8.533, 19.767], [4.659, 3.556, 23.439], [-0.586, 3.889, 25.244], [6.414, 7.695, 23.701], [-0.581, 3.542, 19.818], [-0.589, 6.328, 25.169], [4.657, 6.284, 23.223], [0.902, 4.994, 19.36], [8.154, 6.027, 21.082], [4.669, 8.813, 23.42], [1.164, 6.288, 23.219], [2.799, 2.266, 21.557], [2.819, 4.995, 21.16], [6.409, 1.071, 25.206], [-0.584, 9.126, 25.235], [-0.586, 1.07, 25.196], [9.809, 8.704, 19.888], [2.916, 7.696, 23.699], [6.409, 6.329, 25.178], [8.28, 1.04, 21.086], [4.848, 9.314, 20.76], [2.446, -0.201, 20.394], [0.138, 9.377, 18.097], [8.156, 6.285, 23.22], [6.418, 9.126, 25.24], [-0.601, 4.936, 21.385], [8.122, 5.22, 16.426], [8.254, 7.42, 19.446], [1.163, 5.037, 24.808], [7.175, 0.532, 16.965], [6.409, 2.442, 23.732], [6.516, 2.028, 21.458], [4.602, 7.747, 17.121], [8.161, 5.036, 24.81], [1.098, 7.703, 19.882], [6.49, 4.881, 21.268], [4.667, -0.226, 24.824], [1.167, 1.032, 23.244], [5.336, 1.021, 17.355], [8.164, 8.814, 23.418], [1.167, -0.226, 24.821], [5.316, 9.446, 18.164], [1.17, 1.093, 21.132], [3.097, 8.512, 19.926], [4.719, 7.186, 19.356], [-0.431, 3.571, 17.708], [9.814, 5.717, 17.726], [0.611, 7.085, 14.474], [8.131, 7.106, 14.344], [9.757, 1.129, 16.44], [8.322, 4.79, 19.363], [0.234, 8.284, 12.793], [6.072, 2.98, 17.281], [2.86, 3.602, 19.469], [-0.032, 9.944, 10.711], [8.238, 2.688, 16.774], [6.413, 3.453, 19.576], [-0.425, -0.184, 21.0], [3.396, 4.127, 14.354], [8.218, 4.085, 12.52], [1.023, 1.916, 17.143], [4.671, 1.877, 19.104], [5.359, 3.465, 15.132], [4.53, 0.899, 21.041], [8.763, 9.822, 16.021], [8.139, 9.571, 11.654], [1.037, 2.172, 19.439], [8.569, 6.591, 12.183], [7.741, 9.911, 20.099], [2.534, 3.436, 17.287], [-0.581, 2.286, 21.577], [3.093, 0.025, 14.694], [0.744, 5.774, 16.185], [5.84, 8.143, 14.044], [-0.11, 5.325, 12.913]]}, "run_times": ["melt and quench of 2 cells with the learned potential PET-MAD, 64 runs (174 atoms): 2,977 to 5,186 s each on 4 vCPUs (AMD EPYC, Intel Xeon).", "r²SCAN relaxation in VASP, 128 runs (174 atoms): 2,202 to 7,858 s each on 16 vCPUs (AMD EPYC, Intel Xeon).", "HSE06 single point in VASP, 4 runs (174 atoms): 1,638 to 2,605 s each on 16 vCPUs (AMD EPYC, Intel Xeon)."]}